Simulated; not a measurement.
{"formula": "Nb5Cr4Fe", "space_group": "P4/mmm", "property": "magnetocrystalline anisotropy and orbital moments", "method": {"name": "r²SCAN with spin–orbit coupling, in the projected form, by second variation, summed by tetrahedra", "program": "dft", "known_error": "On 20 ferromagnetic metals in our tests, given their measured structures and orders, it had the measured easy direction for 16 and the anisotropy constant within a factor of two for 10, but another order can reverse its sign. r²SCAN has no unique form for spins that can tilt. On 60 random magnets with small cells, in the DFT code but with smearing, older PAW data and coarser k-meshes, the spin–orbit part in its multicollinear form, which we trust less, differed from the projected form's by a median of 21%, and had the other sign for 6. In the projected form, second variation came within 10% of self-consistent runs for 56 of the 58 of those that had both."}, "notes": ["The anisotropy is for 0 K, and includes the dipolar energy. We haven't tested the orbital moments against measurements.", "The remaining notes are on the crystal's structure and ground state.", "r²SCAN puts the magnetic metals Cr, Fe and Co too low in energy beside many of their compounds, so one that has been made can seem unstable, most of all where that element is among its competing phases.", "r²SCAN can give a metal moments that are too large, or that the real one lacks, and can choose the wrong order."], "caution": "Some of these results are doubtful; see the notes after them.", "values": {"anisotropy_constant_MJ_per_m3": 0.077, "anisotropy_energy_meV_per_magnetic_atom": 0.014, "easy_axis": "c", "direction_is_clear_of_the_k_point_error": false, "spin_magnetisation_T": 0.16, "orbital_moments_μB": {"spins along c": {"Nb1": -0.012, "Nb2": -0.012, "Nb3": -0.001, "Cr1": -0.013, "Cr2": -0.012, "Fe": 0.027}, "spins along a": {"Nb1": -0.012, "Nb2": -0.011, "Nb3": -0.002, "Cr1": -0.013, "Cr2": -0.01, "Fe": 0.025}}}, "structure": {"cell": {"a": 3.094, "c": 15.48}, "sites": [["Nb", "1a", 0, 0, 0], ["Nb", "2g", 0, 0, 0.2022], ["Nb", "2g", 0, 0, 0.4013], ["Cr", "2h", 0.5, 0.5, 0.1003], ["Cr", "2h", 0.5, 0.5, 0.3014], ["Fe", "1d", 0.5, 0.5, 0.5]], "relaxed_in": "r²SCAN", "starting_structure": "a guess, made by putting other elements into a known structure and scaling its cell"}, "ground_state": {"method": "r²SCAN", "program": "dft", "energy_above_hull_meV_per_atom": 144, "magnetic_order": "ferrimagnetic"}, "notes_on_the_results": {"notes": ["In the calculated order, spins are opposed in all of the Cr2–Fe pairs at 3.07 Å and in none of the Cr2–Cr2 pairs at 3.09 Å. An element's sites are numbered as they come in the structure. The real crystal's pattern can be another.", "Spin–orbit coupling is added to the collinear state by second variation. In r²SCAN the spin moments within atomic spheres are Nb1 −0.42, Nb2 −0.38, Cr1 1.28, Cr2 1.05, Fe −1.52 μB. The magnetic atoms are taken to be those of Cr1, Cr2 and Fe.", "The easy axis comes out as c. Spins at right angles to it, along a, cost 0.0142 meV per magnetic atom more, so K = 0.077 MJ/m³, to within about 0.052 from the k-points and how they are summed. K is too near its error, so which direction is easier isn't settled.", "In meV per magnetic atom, the energy along a less that along c is made of +0.0208 from spin–orbit coupling in second variation with smearing, +0.0020 from removing the smearing and −0.0087 from the dipolar fields between the atoms (without a sample's shape). Half the change in each element's spin–orbit energy is Nb +0.0229, Cr −0.0056, Fe +0.0027. That splits what two elements cause together equally between them, and would add up to the first part if second order were exact.", "Orbital moments are means over a site's atoms, projected on orthogonalised (Löwdin) atomic orbitals, in second variation, and positive where parallel to the atom's spin.", "The anisotropy field 2|K|/M would be 1.21 T and the hardness 1.94, but no field, magnetic hardness or energy product is given as a value, since K's sign isn't settled.", "The dipolar part is summed over the spin density of the run without spin–orbit coupling. It leaves out each atom's field on itself, taking an atom to be all the points that lie nearest to it. With touching spheres as the atoms, it would be −0.0082 meV per magnetic atom, in place of −0.0087.", "In its projected form, r²SCAN sees the spin density only along the direction that is being tested, so a tilt of the spins away from that direction has no exchange field.", "The finest k-mesh has 7,776 points. The directions' energies are summed on it by tetrahedra, which have no smearing but converge more slowly with the k-mesh. The density, the spin and orbital moments and the elements' shares have a Gaussian smearing of 0.1 eV. The PAW data and the cutoff, of 561 eV, are the defaults of the DFT code."]}, "run_times": {"this_property": ["r²SCAN single point (10 atoms, 288 k-points, spin-polarised): 59 s on 4 vCPUs (Intel Xeon).", "NumPy and SciPy, dipolar sum over the spin density: 12 s on 4 vCPUs (Intel Xeon).", "r²SCAN single point with force-theorem magnetic anisotropy, continued from the converged state, 2 runs (10 atoms, 288 k-points, spin-polarised): 8.2 min (2,304-point k-mesh for the non-self-consistent bands) and 16 min (7,776-point k-mesh for the non-self-consistent bands) on 4 vCPUs (Intel Xeon).", "Together these used 1.7 vCPU-hours."]}}